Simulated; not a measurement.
{"material": "amorphous SiO₂/largely crystalline HfO₂ with an oxide layer of 50% Ge and 50% Tl", "family": "dipole layers between amorphous silica and largely crystalline hafnia", "design": {"dopant": "Tl", "codopant": "Ge", "share": 50}, "added_cations_1e14_per_cm2": {"Ge": 3.63, "Tl": 3.63}, "method": "Learned potentials made this structure. NEP89 quenched the two films, and PET-MAD relaxed them, and then, with every mass set to 25 u, melted the middle of the stack at 5000 K, held it at 3200 K for 4.5 ps, cooled it to 1400 K in 9 ps and then to 100 K, and relaxed it. r²SCAN at 500 eV (PAW, Γ point, dipole correction) then relaxed it for up to 12 steps, towards 0.12 eV/Å. Atoms tagged 0 stayed where the potentials put them, and those tagged 2 moved as one body. The undoped stacks' and crystalline oxides' values were calculated beforehand in the DFT code, with the same PAW files. A threshold shift is the vacuum step of a blank, which is the same stack with a layer of HfO₂, less this stack's.", "check_against_measurements": "This method missed its check: for six elements, differences between mean shifts were 0.32 V off, where 0.25 was allowed and predicting no change gives 0.44. That supports a large change's direction, and not its size. The other quantities are unchecked. No measured shift was compared for Ge. No measured shift was compared for Tl.", "limits": "There is no silicon channel, gate metal or fixed charge, and the layer was put at the interface by hand. The potentials have no explicit long-range electrostatics. PET-MAD's energies favour large dipoles more than r²SCAN's do, so it probably exaggerates differences between layers. The slab's free faces can set its gap. The melt's height is fixed by an assumed volume for each oxide, which the added thickness mostly repeats.", "note": "This is one small glass. Its step scatters from glass to glass by 0.6 to 1.2 V, depending on the layer, so only the mean of many is a prediction. A state's shares are as the DFT code divides it among the atoms, and another division would give other shares.", "zero_of_the_shifts": "The blank only adds HfO₂ to HfO₂, which should shift nothing, yet its vacuum step lies 0.26 ± 0.05 V from that of the stack with no layer, for an unknown cause. So the zero of these shifts is unsure by about that much, and those from the blank were mostly more negative than the measured ones.", "threshold_shift_of_all_cells_V": {"mean": -0.809, "standard_error": 0.084, "cells": 128, "mean_from_the_stack_with_no_layer": -0.544}, "r2SCAN": {"vacuum_step_hafnia_less_silica_eV": 0.628, "slab_gap_eV": 3.475, "highest_filled_state_shares": {"Si": 0.03, "O": 0.7, "Hf": 0.01, "Ge": 0.01, "Tl": 0.26}, "lowest_empty_state_shares": {"Si": 0.1, "O": 0.55, "Hf": 0.05, "Ge": 0.22, "Tl": 0.08}, "threshold_shift_V": -2.603, "largest_force_left_eV_per_angstrom": 0.045, "dopants": {"Ge": {"effective_coordination_number": 4.18, "oxygen_bond_angstrom": 1.78, "share_of_its_oxygens_on_Si": 0.29, "share_of_its_oxygens_on_Hf": 0.71}, "Tl": {"effective_coordination_number": 4.64, "oxygen_bond_angstrom": 2.703, "share_of_its_oxygens_on_Si": 0.68, "share_of_its_oxygens_on_Hf": 0.45}}, "Si_O_Si_bridges": 44, "oxygens_on_one_Si": 9, "O_O_bonds": 0}, "structure_from_the_learned_potentials": {"cell_angstrom": [10.5, 10.5, 29.0], "elements": "Si Si O O O Si O Si Si O O Si O O Si O O O O O O Si O O Si Si Si Si O O O Si O O O O Si O Si O O O O O Si O O O Si O O Si O Si O O Si O O O Si O Si O O O O O Si O Si O O O O Hf O Hf O Hf O O Hf O Hf Hf O O Hf O O O Hf O Hf O Hf O O O Hf O Hf O Hf Hf O Hf O O O O O O O O O O O O Hf O O O O Hf Hf O O Hf O O O Hf Hf Hf O Hf O O Hf O O O Ge Tl O Tl O O O O Tl Tl O O O Ge Ge O Ge O", "tags": "011011000100011110110110101111011001110111111100100100111010000011000100212111112222122221121212211111221112212111212121221212121222212221112211111111111111111111", "positions_angstrom": [[5.265, 9.789, 6.197], [7.643, 5.688, 9.255], [0.97, 6.133, 12.987], [4.364, 3.748, 6.602], [8.673, 5.051, 10.336], [1.157, 4.532, 12.753], [2.082, 4.79, 7.253], [4.171, 7.804, 8.211], [0.012, 1.104, 6.924], [4.001, 9.784, 11.627], [4.382, 6.175, 7.93], [0.307, 8.926, 5.933], [2.952, 1.602, 7.407], [9.302, 3.625, 16.222], [8.01, 7.78, 11.028], [6.565, 0.781, 12.306], [7.838, 2.418, 13.481], [5.263, 8.869, 7.575], [0.456, 4.09, 11.353], [9.612, 0.473, 12.468], [6.665, 4.502, 8.723], [3.658, 8.21, 11.342], [1.816, 2.931, 9.134], [0.81, 10.486, 6.036], [0.4, 10.34, 13.271], [8.231, 9.89, 6.17], [0.604, 7.364, 11.971], [5.848, 8.204, 13.182], [2.774, 4.232, 12.633], [1.677, 0.308, 12.397], [0.596, 0.721, 8.422], [6.621, 2.432, 12.371], [0.38, 3.763, 13.941], [3.448, 6.298, 5.561], [4.139, 8.991, 5.271], [6.988, 8.697, 11.913], [2.958, 0.491, 11.47], [6.796, 2.831, 10.783], [2.056, 1.378, 8.74], [2.085, 7.996, 11.544], [8.933, 8.399, 9.798], [3.558, 4.97, 17.944], [6.952, 6.793, 10.241], [5.357, 3.333, 12.896], [10.284, 5.055, 10.246], [3.633, 1.904, 11.767], [1.498, 8.148, 5.142], [10.365, 4.466, 8.729], [10.092, 4.554, 15.161], [6.758, 9.815, 5.511], [2.825, 8.132, 7.352], [5.805, 3.476, 9.656], [8.307, 6.558, 8.022], [2.994, 7.885, 5.745], [4.073, 8.002, 9.779], [2.698, 0.47, 9.867], [4.005, 3.455, 11.954], [8.932, 0.849, 6.561], [9.171, 7.301, 12.106], [9.318, 9.075, 5.243], [3.603, 5.219, 6.822], [0.397, 2.699, 6.814], [4.455, 2.186, 7.209], [5.073, 0.924, 6.372], [4.527, 4.053, 10.508], [0.398, 6.543, 10.478], [5.297, 2.321, 8.608], [10.45, 8.149, 7.351], [1.056, 3.74, 7.922], [4.684, 7.396, 12.289], [9.045, 8.014, 8.18], [8.076, 9.159, 7.603], [2.174, 5.641, 23.799], [10.371, 1.351, 17.646], [9.17, 5.641, 23.795], [9.075, 8.36, 18.606], [8.137, 9.717, 14.343], [3.771, 6.024, 19.63], [0.47, 4.099, 18.413], [7.519, 0.611, 19.746], [9.163, 2.832, 23.855], [2.169, 0.391, 23.805], [0.421, 1.683, 23.433], [0.425, 0.429, 21.849], [8.739, 7.717, 14.186], [9.176, 9.52, 22.335], [9.175, 0.392, 23.806], [0.42, 3.156, 22.046], [3.922, 6.931, 23.431], [7.272, 1.991, 18.206], [5.638, 7.005, 20.075], [5.671, 8.081, 23.858], [7.38, 5.855, 19.722], [5.667, 0.391, 23.791], [2.475, 8.839, 18.203], [7.43, 0.424, 21.848], [2.173, 4.269, 22.327], [9.08, 4.48, 20.078], [2.232, 4.575, 20.194], [9.104, 7.039, 20.113], [2.388, 3.384, 18.176], [4.366, 2.493, 18.359], [9.167, 4.266, 22.329], [7.408, 5.677, 21.849], [0.404, 5.709, 19.727], [3.98, 0.828, 19.746], [1.954, 2.582, 16.382], [5.665, 4.271, 22.331], [2.174, 2.833, 23.855], [2.005, 7.08, 19.522], [2.172, 8.083, 23.857], [10.228, 6.653, 18.013], [5.187, 9.248, 14.132], [5.766, 9.782, 20.274], [7.426, 8.402, 22.046], [9.286, 1.764, 19.825], [5.667, 5.639, 23.809], [2.24, 10.405, 16.875], [3.91, 0.422, 21.843], [0.397, 9.292, 18.43], [5.673, 9.512, 22.328], [5.664, 2.831, 23.855], [4.296, 10.009, 18.272], [3.923, 8.398, 22.038], [9.161, 9.755, 20.209], [3.917, 1.682, 23.425], [9.123, 3.158, 18.28], [3.919, 3.145, 22.03], [5.596, 4.47, 20.119], [7.421, 6.93, 23.433], [0.425, 8.402, 22.036], [0.426, 5.678, 21.844], [7.414, 3.151, 22.036], [0.426, 0.482, 19.607], [0.425, 6.935, 23.427], [2.174, 9.519, 22.329], [3.926, 5.674, 21.847], [5.782, 8.502, 18.715], [2.118, 1.769, 19.451], [7.34, 7.205, 18.168], [7.417, 1.685, 23.427], [9.177, 8.081, 23.858], [7.225, 4.37, 18.248], [1.991, 7.738, 16.524], [1.072, 1.059, 16.343], [3.808, 6.276, 15.708], [2.299, 9.858, 20.117], [6.366, 10.371, 9.831], [4.122, 7.522, 18.102], [0.269, 8.67, 13.174], [0.832, 5.418, 15.805], [9.056, 5.69, 14.593], [6.864, 4.528, 15.469], [4.692, 0.559, 15.614], [0.47, 0.463, 14.763], [7.475, 9.703, 18.27], [9.64, 8.034, 15.957], [8.071, 0.574, 13.304], [0.459, 6.989, 16.464], [5.815, 1.793, 20.215], [5.962, 3.106, 18.937], [6.839, 7.168, 13.975]]}, "structure_after_r2SCAN": {"cell_angstrom": [10.5, 10.5, 29.0], "elements": "Si Si O O O Si O Si Si O O Si O O Si O O O O O O Si O O Si Si Si Si O O O Si O O O O Si O Si O O O O O Si O O O Si O O Si O Si O O Si O O O Si O Si O O O O O Si O Si O O O O Hf O Hf O Hf O O Hf O Hf Hf O O Hf O O O Hf O Hf O Hf O O O Hf O Hf O Hf Hf O Hf O O O O O O O O O O O O Hf O O O O Hf Hf O O Hf O O O Hf Hf Hf O Hf O O Hf O O O Ge Tl O Tl O O O O Tl Tl O O O Ge Ge O Ge O", "tags": "011011000100011110110110101111011001110111111100100100111010000011000100212111112222122221121212211111221112212111212121221212121222212221112211111111111111111111", "positions_angstrom": [[5.265, 9.789, 6.197], [7.658, 5.68, 9.261], [1.068, 6.083, 12.905], [4.364, 3.748, 6.602], [8.701, 5.049, 10.337], [1.268, 4.485, 12.67], [2.082, 4.79, 7.253], [4.171, 7.804, 8.211], [0.012, 1.104, 6.924], [4.1, 9.758, 11.599], [4.382, 6.175, 7.93], [0.307, 8.926, 5.933], [2.952, 1.602, 7.407], [9.614, 3.484, 16.109], [8.069, 7.748, 11.038], [6.673, 0.73, 12.307], [7.966, 2.365, 13.447], [5.263, 8.869, 7.575], [0.555, 4.093, 11.264], [9.702, 0.413, 12.426], [6.665, 4.502, 8.723], [3.778, 8.171, 11.349], [1.821, 2.929, 9.126], [0.81, 10.486, 6.036], [0.514, 10.284, 13.189], [8.231, 9.89, 6.17], [0.723, 7.333, 11.918], [5.976, 8.144, 13.197], [2.878, 4.19, 12.59], [1.745, 0.268, 12.267], [0.596, 0.721, 8.422], [6.73, 2.379, 12.363], [0.484, 3.651, 13.792], [3.448, 6.298, 5.561], [4.139, 8.991, 5.271], [7.062, 8.679, 11.913], [3.057, 0.46, 11.41], [6.861, 2.769, 10.755], [2.056, 1.378, 8.74], [2.21, 7.93, 11.494], [8.96, 8.387, 9.793], [4.046, 4.782, 17.724], [6.987, 6.78, 10.255], [5.47, 3.285, 12.883], [10.315, 5.072, 10.23], [3.754, 1.859, 11.721], [1.498, 8.148, 5.142], [10.365, 4.466, 8.729], [10.308, 4.462, 15.054], [6.758, 9.815, 5.511], [2.825, 8.132, 7.352], [5.854, 3.445, 9.658], [8.307, 6.558, 8.022], [2.994, 7.885, 5.745], [4.161, 7.987, 9.774], [2.775, 0.458, 9.81], [4.117, 3.407, 11.953], [8.932, 0.849, 6.561], [9.225, 7.241, 12.09], [9.318, 9.075, 5.243], [3.603, 5.219, 6.822], [0.397, 2.699, 6.814], [4.455, 2.186, 7.209], [5.073, 0.924, 6.372], [4.604, 4.042, 10.516], [0.438, 6.562, 10.421], [5.297, 2.321, 8.608], [10.45, 8.149, 7.351], [1.056, 3.74, 7.922], [4.806, 7.358, 12.281], [9.045, 8.014, 8.18], [8.076, 9.159, 7.603], [2.665, 5.457, 23.577], [10.836, 1.208, 17.494], [9.661, 5.457, 23.574], [9.548, 8.204, 18.386], [8.305, 9.643, 14.326], [4.259, 5.85, 19.41], [0.946, 3.951, 18.198], [7.991, 0.43, 19.539], [9.654, 2.647, 23.633], [2.66, 0.206, 23.583], [0.912, 1.498, 23.211], [0.916, 0.245, 21.628], [8.9, 7.614, 14.175], [9.668, 9.336, 22.114], [9.666, 0.208, 23.585], [0.911, 2.971, 21.825], [4.413, 6.746, 23.21], [7.742, 1.822, 18.026], [6.12, 6.842, 19.833], [6.162, 7.896, 23.637], [7.865, 5.707, 19.518], [6.158, 0.206, 23.57], [2.949, 8.673, 17.963], [7.921, 0.239, 21.627], [2.664, 4.084, 22.106], [9.568, 4.317, 19.869], [2.726, 4.402, 19.96], [9.58, 6.875, 19.894], [2.853, 3.216, 18.002], [4.84, 2.312, 18.169], [9.658, 4.082, 22.108], [7.899, 5.493, 21.627], [0.894, 5.56, 19.511], [4.464, 0.638, 19.544], [2.408, 2.423, 16.175], [6.156, 4.086, 22.11], [2.665, 2.649, 23.634], [2.49, 6.91, 19.286], [2.663, 7.899, 23.636], [10.703, 6.498, 17.809], [5.317, 9.182, 14.145], [6.231, 9.6, 20.031], [7.917, 8.217, 21.825], [9.753, 1.588, 19.662], [6.158, 5.454, 23.588], [2.684, 10.245, 16.593], [4.401, 0.237, 21.622], [0.882, 9.137, 18.212], [6.164, 9.328, 22.106], [6.156, 2.647, 23.634], [4.763, 9.854, 18.018], [4.414, 8.213, 21.817], [9.643, 9.582, 19.984], [4.408, 1.497, 23.203], [9.592, 2.998, 18.158], [4.41, 2.961, 21.809], [6.05, 4.297, 19.916], [7.912, 6.746, 23.212], [0.916, 8.217, 21.815], [0.917, 5.494, 21.622], [7.906, 2.967, 21.815], [0.902, 0.305, 19.421], [0.916, 6.75, 23.205], [2.665, 9.335, 22.108], [4.417, 5.49, 21.626], [6.256, 8.329, 18.465], [2.597, 1.587, 19.245], [7.824, 7.026, 17.934], [7.908, 1.5, 23.206], [9.668, 7.896, 23.637], [7.69, 4.202, 18.085], [2.41, 7.582, 16.282], [1.489, 0.923, 16.175], [4.177, 6.06, 15.509], [2.796, 9.676, 19.878], [6.39, 10.354, 9.906], [4.587, 7.347, 17.864], [0.38, 8.617, 13.061], [1.12, 5.302, 15.562], [9.237, 5.606, 14.555], [7.126, 4.294, 15.522], [4.994, 0.592, 15.595], [0.681, 0.366, 14.675], [7.95, 9.536, 18.048], [10.012, 7.941, 15.826], [8.187, 0.512, 13.306], [0.86, 6.879, 16.248], [6.289, 1.615, 20.039], [6.431, 2.924, 18.768], [6.987, 7.106, 13.953]]}, "run_times": ["melt and quench of 2 cells with the learned potential PET-MAD, 64 runs (162 atoms): 2,270 to 5,699 s each on 4 vCPUs (AMD EPYC, Intel Xeon).", "r²SCAN relaxation, 128 runs (162 atoms): 89 to 699 s each on 16 vCPUs (AMD EPYC, Intel Xeon).", "HSE06 single point, 4 runs (162 atoms): 408 to 1,136 s each on 16 vCPUs (AMD EPYC, Intel Xeon)."]}